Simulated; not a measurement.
{"formula": "BaSiN2", "space_group": "Cmce", "property": "point defect", "of": {"defect": "interstitial Si"}, "method": {"name": "HSE06 supercell at one k-point, with the atoms held where r²SCAN left them after a search in PBEsol, and corrected for its size", "program": "VASP 6.6.1, with our DFT code for the band gap and the permittivities, and pydefect 0.10.1 for the correction", "known_error": "This sort of defect wasn't checked systematically, but donors' levels deeper than 0.1 eV were 0.3 eV from measured ones on average, and anion vacancies' 0.5 eV."}, "notes": ["Charges from +4 to 0 were calculated, in a supercell of 64 atoms whose images lie 9.9 Å apart. There, at one mean-value k-point, away from Γ, VASP relaxed 19 defect structures with PBEsol, and then, with r²SCAN, the best at each charge that the defect held. A relaxation stops, often at its first step in the second functional, once it is predicted to gain under 4 meV more in the first or 8 meV in the second, and that gain is counted. One that runs out of steps may have up to 50 meV left. The size correction (after Kumagai and Oba) uses a static permittivity of 14.2 to 15.8 by axis.", "Each charge's spin was chosen at a k-point that splits degenerate levels, and in PBEsol unless another came close there, so a higher one may be the true one. Only its likeliest places were calculated, so a lower one may have been missed. Only the nearest neighbours are listed, so longer bonds may be left out.", "The remaining notes are on the crystal's structure and ground state.", "The gap in r²SCAN is typically 20 to 30% too narrow, by our tests."], "caution": "Some of these results are doubtful; see the notes after them.", "values": {"host_band_gap_eV": 4.12, "stable_charges": [4, 3, 2, 1, 0], "further_charges_may_be_stable": true, "transition_levels": [{"charges": "+4/+3", "above_valence_band_eV": 0.44, "below_conduction_band_eV": 3.69}, {"charges": "+3/+2", "above_valence_band_eV": 0.81, "below_conduction_band_eV": 3.31}, {"charges": "+2/+1", "above_valence_band_eV": 1.41, "below_conduction_band_eV": 2.71}, {"charges": "+1/0", "above_valence_band_eV": 2.5, "below_conduction_band_eV": 1.62}]}, "structure": {"cell": {"a": 5.612, "b": 11.447, "c": 7.594}, "sites": [["Ba", "8f", 0, 0.1639, 0.0639], ["Si", "8f", 0, 0.0487, 0.6402], ["N", "8e", 0.25, 0.4045, 0.25], ["N", "8f", 0, 0.1012, 0.4201]], "relaxed_in": "r²SCAN", "starting_structure": "a measured one from the Crystallography Open Database"}, "ground_state": {"method": "r²SCAN", "program": "our DFT code", "energy_above_hull_meV_per_atom": 0, "magnetic_order": "none"}, "notes_on_the_results": {"notes": ["VASP then ran HSE06 on five of the defect's structures and on the perfect cell, with the atoms held. Those are the states that were stable in r²SCAN or might become so, and the hybrid hasn't tested any other charge. The valence-band top is the perfect cell's highest level, moved by r²SCAN's step from its k-point to the true top, and the gap of 4.1 eV is HSE06's by our DFT code.", "As the Fermi level rises through the gap, the defect's charge goes from +4 to +3, then +2, then +1, then 0. (+4/+3) lies 0.44 eV above the valence-band top and 3.69 eV below the conduction-band bottom. (+3/+2) lies 0.81 eV above the valence-band top and 3.31 eV below the conduction-band bottom. (+2/+1) lies 1.41 eV above the valence-band top and 2.71 eV below the conduction-band bottom. (+1/0) lies 2.50 eV above the valence-band top and 1.62 eV below the conduction-band bottom. No negative state was found to be stable in the gap.", "Counting from the valence-band top, the study from r²SCAN's energies, in the same gap, has (+4/+3) at 0.48 eV; (+3/+2) at 0.95 eV; (+2/+1) at 1.40 eV; (+1/0) at 2.58 eV.", "At a charge of +2, it has 3 N at 1.89 to 1.93 Å, and one Ba atom has moved 1.0 Å away from it. At a charge of +1, with one unpaired electron and 42% of the atoms' spin on one Si, it has 2 N at 1.77 to 1.93 Å. At a charge of +3, with one unpaired electron and 61% of the atoms' spin on one Si and one Ba, it has 3 N at 1.76 to 1.80 Å, and one Ba atom has moved 0.8 Å away from it. At a charge of 0, it has 2 N at 1.88 Å, and one Ba atom has moved 1.2 Å away from it. At a charge of +4, it has 3 N at 1.68 to 1.72 Å.", "No run was made at a negative charge, since the search stops where PBEsol shows no level of the defect's own for more electrons, so such a state isn't ruled out.", "HSE06 often makes so wide a gap too narrow, by a few tenths of an eV or, in the widest, by over 2 eV, so levels may lie further from one edge or both than is given, and one just inside the true gap may be missed."]}, "run_times": {"this_property": ["Our DFT code, r²SCAN single point (16 atoms, 45 k-points): 7 s on 4 vCPUs (AMD EPYC).", "Our DFT code, HSE06 single point with band energies (16 atoms, 32 k-points, bands at 4 k-points): 44 s on 16 vCPUs (AMD EPYC).", "Our DFT code, r²SCAN single point with band energies (16 atoms, 90 k-points, bands at 4 k-points): 12 s on 4 vCPUs (AMD EPYC).", "Our DFT code, r²SCAN DFPT Γ-point phonons, permittivity and Born charges with their ground state (16 atoms, 45 k-points, further k-points of its own for the field's response): 33 s on 16 vCPUs (AMD EPYC).", "pydefect, finite-size charge corrections, 22 runs: 2 to 3 s each on 4 vCPUs (AMD EPYC), summing to 58 s.", "Its runs, timed or not, include those on the perfect crystal, and the semilocal search for the defect's structures."]}}